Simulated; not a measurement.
{"formula": "LaCuAu4Al2", "space_group": "R-3m", "property": "Bader charges", "method": {"name": "r²SCAN, with Bader's analysis of the density", "program": "our DFT code", "known_error": "In our tests on over 100 crystals, our DFT code's and VASP's mean charges of an element differed by 0.01 e in the median, and by about 0.3 e at most, in perchlorates, where our DFT code's match a calculation with all the electrons."}, "notes": ["Sites are numbered by element in the order of the structure's list, and are given only where an element's atoms differ by 0.05 e or more.", "A Bader charge is not an oxidation state: in a salt it's usually smaller, and in an alloy it also counts how the atoms share the space.", "Our own script averages the atoms' charges, and gives any maximum of the density on a bond between two like atoms of a non-metal or metalloid to those atoms.", "Electrons between the atoms, as in an electride, count as an atom's unless the density has a maximum there.", "The values leave out spin–orbit coupling."], "values": {"mean_charges_e": {"La": 1.7, "Cu": 0.31, "Au": -1.36, "Al": 1.72}, "charges_of_unlike_sites_e": {"Au1": -1.1, "Au2": -1.62}, "mean_basin_volumes_Å3": {"La": 22.0, "Cu": 11.0, "Au": 25.4, "Al": 8.5}}, "structure": {"cell": {"a": 4.382, "c": 27.347}, "sites": [["La", "3a", 0, 0, 0], ["Cu", "3b", 0, 0, 0.5], ["Au", "6c", 0, 0, 0.1342], ["Au", "6c", 0, 0, 0.4024], ["Al", "6c", 0, 0, 0.2347]], "relaxed_in": "r²SCAN", "starting_structure": "a calculated one from the Alexandria database"}, "ground_state": {"method": "r²SCAN", "program": "our DFT code", "energy_above_hull_meV_per_atom": 72, "magnetic_order": "none"}, "run_times": {"this_property": ["Our DFT code, r²SCAN single point with Bader charges (8 atoms, 722 k-points): 38 s on 4 vCPUs (Intel Xeon)."]}}